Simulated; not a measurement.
{"formula": "Tl2CuNbS4", "space_group": "Fddd", "property": "spin–orbit splittings at the band edges", "method": {"name": "r²SCAN with spin–orbit coupling", "program": "dft", "known_error": "In our tests on 11 semiconductors with no atom heavier than tellurium, r²SCAN's split-off energies were typically 5% under the measured ones (in Carrier and Wei, arXiv:cond-mat/0403409), while its gaps are usually too narrow, and its spin splittings have had only one test against measurement (Sakano et al., arXiv:1205.3005)."}, "notes": ["The bands, and so the gap, were made self-consistent with spin–orbit coupling, with no atom moved.", "The crystal has an inversion, which with time reversal keeps every level twofold, so no band's spins are split.", "Coordinates of k are in the reciprocal axes of the conventional cell.", "The remaining notes are on the crystal's structure and ground state.", "r²SCAN+rVV10 puts Cu's and Ag's filled d levels too high, so such a compound's gap is typically 0.6 to 1.1 eV too narrow, and can close."], "values": {"r²SCAN_gap_without_the_coupling_eV": 1.77, "r²SCAN_gap_with_the_coupling_eV": 1.7, "valence_top_at": "near k = (0.4, 0.02, 0.02)", "conduction_bottom_at": "near k = (0.1, 0.02, 0.02)", "valence_spin_splitting_meV": 0, "valence_spin_splitting_coefficient_α_eV_Å": 0, "conduction_spin_splitting_meV": 0, "conduction_spin_splitting_coefficient_α_eV_Å": 0}, "structure": {"origin_choice": 2, "cell": {"a": 5.549, "b": 12.903, "c": 22.633}, "sites": [["Tl", "16g", 0.125, 0.125, 0.447], ["Cu", "8a", 0.125, 0.125, 0.125], ["Nb", "8b", 0.125, 0.125, 0.625], ["S", "32h", 0.1191, 0.274, 0.9324]], "relaxed_in": "r²SCAN+rVV10", "starting_structure": "a calculated one, made by putting other elements into a structure from the Materials Project or the Crystallography Open Database and relaxing it with the learned potential PET-OMat"}, "ground_state": {"method": "r²SCAN+rVV10", "program": "dft", "energy_above_hull_meV_per_atom": 7, "magnetic_order": "none"}, "notes_on_the_results": {"notes": ["Without the coupling, neither edge is a threefold level that lies clear of the other bands, so no split-off energy is given."]}, "run_times": {"this_property": ["r²SCAN single point (16 atoms, 20 k-points): 8 s on 4 vCPUs (Intel Xeon).", "r²SCAN single point (16 atoms, 160 k-points): 17 s on 16 vCPUs (Intel Xeon).", "r²SCAN single point with band energies (16 atoms, 20 k-points, bands at 42 k-points): 17 s on 16 vCPUs (Intel Xeon).", "r²SCAN single point with band energies, 2 runs (16 atoms, 20 k-points): 15 s (bands at 15 k-points) and 17 s (bands at 25 k-points) on 4 vCPUs (Intel Xeon).", "r²SCAN+SOC single point with band energies (16 atoms, 20 k-points, with a search for the band edges over many further k-points): 27 s on 16 vCPUs (Intel Xeon).", "Together these used 19 vCPU-minutes."]}}